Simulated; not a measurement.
{"formula": "K2SrNpO4", "space_group": "P2/m", "property": "relaxed structure and formation energy", "method": {"name": "r²SCAN+U (U = 1 eV on Np)", "program": "our DFT code", "known_error": "On 18 oxides and halides of Np and Pu in our tests, each left out of the fit of its elements' energies, it missed measured formation enthalpies by 0.04 eV per atom on average, but, partly against estimated enthalpies, it put some halides 0.05 to 0.27 too low."}, "notes": ["A learned potential took the relaxation's first steps, and DFT finished it. No distortion of lower symmetry was looked for, except any that an order of spins or orbitals brings, so the crystal may be unstable against one.", "The values with spin–orbit coupling rest on a further run, with no atom moved and the spins started along c. All the others leave it out.", "The hull is built from a list of measured and predicted phases of these elements, in the same method. Most of those were relaxed by a learned potential and then loosely by DFT, which in a few left the potential's cell as it was.", "The energies of the metals with a U, and of O₂, F₂ and Cl₂, each have a shift that is fitted to measured formation enthalpies.", "A label such as K1 counts that element's sites, in the structure's order.", "The formation energy is relative to bcc K, fcc Sr (ferromagnetic in r²SCAN, unlike the real metal; the moments lower that metal by about 8 meV per Sr atom), Np's fitted energy and O₂'s fitted energy.", "Our list of phases has no other structure of this formula, so none was compared.", "The moments on neptunium are the spins alone, without the orbital moment, which opposes the spin and is usually as large or larger. The real moments on neptunium, and their order, may be quite different, or they may vanish.", "Neptunium has no stable isotope, so this crystal is radioactive.", "The formation energy isn't corrected for spin–orbit coupling.", "In our tests on NpO₂ and PuO₂, the gap in r²SCAN+U was 0.9 to 1.4 eV too narrow (against the measured gaps in McCleskey et al., J. Appl. Phys. 113, 013515, 2013).", "With spin–orbit coupling a gap in r²SCAN+U is usually too narrow, so it needn't be nearer the real one than the gap without.", "r²SCAN+U can choose the wrong magnetic order, or give one to a crystal that really has none."], "caution": "Some of these results are doubtful; see the notes after them.", "values": {"formation_energy_eV_per_atom": -2.743, "energy_above_hull_meV_per_atom": 2, "band_gap_eV": 2.03, "gap_is_direct": false, "least_direct_gap_eV": 2.18, "density_g_per_cm3": 5.51, "volume_Å3_per_atom": 17.59, "magnetic_order": "ferromagnetic", "kind_of_order_is_decided_in_this_method": false, "net_moment_μB_per_formula_unit": 3.0, "band_gap_with_spin_orbit_eV": 1.92, "dimensions_of_bonding": 3, "is_polar": false, "nearest_neighbours_Å": {"Np–O": 2.19, "Sr–O": 2.51, "K–O": 2.74}, "neighbours": {"K1": "6 O (4 at 2.87 and 2 at 3.03 Å) [KO₆ octahedron, angles 78 to 102°]", "K2": "6 O (2 at 2.74 and 4 at 2.76 Å) [KO₆ octahedron, angles 74 to 106°]", "Sr": "6 O (4 at 2.51 and 2 at 2.53 Å) [SrO₆ octahedron, angles 77 to 103°]", "Np": "6 O (2 at 2.19 and 4 at 2.35 Å) [NpO₆ octahedron, angles 80 to 100°]", "O1": "1 Np at 2.19 Å, 2 Sr at 2.51 Å and 3 K (2 at 2.76 and 1 at 3.03 Å)", "O2": "2 Np at 2.35 Å, 1 Sr at 2.53 Å and 3 K (1 at 2.74 and 2 at 2.87 Å)"}, "shortest_distances_of_other_pairs_Å": {"K–K": 3.61, "Sr–Sr": 3.61, "Np–Np": 3.61, "Sr–Np": 3.63, "K–Sr": 3.74, "K–Np": 3.74}, "lowest_mixture_of_other_formulas": [{"formula": "K2NpO3", "space_group": "C2/c", "share_of_atoms": 0.75, "formation_energy_eV_per_atom": -2.644, "structure_is_by_analogy": true}, {"formula": "SrO", "space_group": "Fm-3m", "share_of_atoms": 0.25, "formation_energy_eV_per_atom": -3.05, "structure_is_from": "the Materials Project"}], "energy_above_that_mixture_meV_per_atom": 2}, "structure": {"cell": {"a": 6.287, "b": 3.613, "c": 6.544, "beta": 108.81}, "sites": [["K", "1a", 0, 0, 0], ["K", "1e", 0.5, 0.5, 0], ["Sr", "1f", 0, 0.5, 0.5], ["Np", "1g", 0.5, 0, 0.5], ["O", "2m", 0.2683, 0, 0.689], ["O", "2n", 0.2895, 0.5, 0.3063]], "relaxed_in": "r²SCAN+U (U = 1 eV on Np)", "before_relaxation": {"source": "a calculated one from the Alexandria database", "space_group": "P2/m", "cell": {"a": 6.311, "b": 3.613, "c": 6.62, "beta": 108.9}, "sites": [["K", "1a", 0, 0, 0], ["K", "1e", 0.5, 0.5, 0], ["Sr", "1f", 0, 0.5, 0.5], ["Np", "1g", 0.5, 0, 0.5], ["O", "2m", 0.2733, 0, 0.6858], ["O", "2n", 0.289, 0.5, 0.307]]}}, "repeats": [{"of": "relaxation and ground state", "report": ["VASP relaxed K₂SrNpO₄ again in r²SCAN+U, from our DFT code's structure and magnetic order, with VASP's own PAW files. Our DFT code's values are in brackets.", "It has space group P2/m, with a = 6.289 Å (6.287 Å), b = 3.613 Å (3.613 Å), c = 6.538 Å (6.544 Å), β = 108.78° (108.81°), and no atom shifted by more than 0.006 Å within the cell.", "Formation energy: −2.737 eV per atom (−2.743).", "Volume: 17.58 Å³ per atom (17.59).", "Gap: 2.01 eV (2.03).", "Net moment: 3.00 μB per formula unit (3.00).", "Largest site moment: 2.58 μB (2.59).", "VASP's U acts within its atomic spheres, on other orbitals than our DFT code's, so the codes differ more than they would without a U. VASP's fitted energies for Np and O were matched to our DFT code's results, so the formation energies agree partly by construction.", "The repeat ended in the magnetic order that it was started in.", "VASP can't search for the lowest filling of the f orbitals, so it was started from the one that our DFT code found, and kept that. Started from free atoms instead, it finds another filling, with a gap of about 1.9 eV, 15 meV per atom higher."], "run_times": {"this_calculation": ["The learned potential PET-OMat, finite-difference Hessian to precondition DFT's relaxation (8 atoms): 8 s on 4 vCPUs (AMD EPYC)."]}}], "notes_on_the_results": {"notes": ["Through its 6 O, Sr shares edges with 2 Sr and 4 Np. Through its 6 O, Np shares edges with 4 Sr and 2 Np. That count leaves out K.", "The magnetic order is undecided, since the lowest states are too close to rank with confidence.", "The gap depends on the order: in r²SCAN+U and on the same k-points, another state, with opposed spins and no net moment, has a gap that is 0.16 eV wider.", "Occupations of the f shells' natural orbitals, out of 1 for each spin, with U = 1 eV on Np: Np, majority 1.00, 0.99 × 2, 0.19, 0.12, 0.11, 0.00 and minority 0.13, 0.09, 0.08, 0.04, 0.03 × 2, 0.00. These 5f orbitals are found without spin–orbit coupling, which would mix them, so the real states are combinations of them.", "The electrons with a U may settle in several states, and this is the lowest that a search found in this cell.", "The band gap is indirect, from Γ to the zone-boundary point k = (0, 0.5, 0.5). Both edges of the gap belong to the majority spin. The least direct gap within one spin lies at the zone-boundary point k = (0.5, 0, −0.5). Here k is in the reciprocal axes of the conventional cell."]}, "run_times": {"relaxation_and_ground_state": ["The learned potential PET-OMat, first guess at the structure, which DFT may not use (8 atoms): 7 s on 4 vCPUs (Intel Xeon).", "Our DFT code, r²SCAN+U single point, 22 runs: from 16 s (8 atoms, 60 k-points, light settings) to 2.4 min (8 atoms, 240 k-points, spin-polarised) on 4 vCPUs (Intel Xeon), summing to 17 min.", "Our DFT code, r²SCAN+U single point, 5 runs (spin-polarised): from 8 s (32 atoms, 20 k-points, light settings) to 34 s (16 atoms, 120 k-points) on 16 vCPUs, summing to 2.1 min.", "Our DFT code, r²SCAN+U search for the lowest filling of the orbitals, 2 runs (8 atoms, 16 k-points, spin-polarised, light settings): 22 to 65 s each on 4 vCPUs (Intel Xeon).", "Our DFT code, r²SCAN+U relaxation (8 atoms, 72 k-points, spin-polarised, 6 steps): 44 s on 16 vCPUs (Intel Xeon).", "Our DFT code, r²SCAN+U single point with band energies, 2 runs (8 atoms, 240 k-points, spin-polarised): 29 s (bands at 51 k-points) and 49 s (bands at 137 k-points) on 16 vCPUs (Intel Xeon).", "Our DFT code, r²SCAN+U single point with band energies (8 atoms, 48 k-points, bands at 17 k-points, spin-polarised): 47 s on 4 vCPUs (Intel Xeon).", "Our DFT code, r²SCAN+U+SOC single point with band energies, 2 runs (8 atoms, 48 k-points): 55 s (bands at 17 k-points) and 2.1 min (with a search for the band edges over many further k-points) on 16 vCPUs (Intel Xeon).", "Together these used 3.2 vCPU-hours."]}}